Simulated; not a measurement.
{"formula": "Ca4Ga3Al", "space_group": "Pmm2", "property": "optical response and colour of a metal", "method": {"name": "r²SCAN", "program": "dft", "known_error": "In our tests on 21 metals, its reflectance near 633 nm missed the measured one by 4 percentage points in the median, but by 19 to 28 in copper, TiN and AuAl₂, and in an earlier test by 38 in VN."}, "notes": ["The spectrum is that of independent particles, without local fields or spin–orbit coupling. The free electrons' damping isn't calculated, but taken as 0.1 eV. The transitions between bands are smeared by 0.1 eV, and their lifetimes, which would smooth peaks and dips, are left out.", "A reflectance is a flat surface's at normal incidence, and the colour is that of its mirror reflection in daylight. They and ε are means over polarisations. The film is free-standing and has that mean ε, and the sunlight is AM1.5G. The sphere is far smaller than the wavelength, and a value for a range is a mean over photon energy.", "The lowest plasmon is taken as the first energy at which ε₁ rises through zero with an ε₂ under 2, or under 5 if that zero is sharp. The strongest peak of energy loss can lie far higher. Over 8 eV ε₁ often grazes zero, so the plasmon can be many eV wide, and another zero could have counted. Its energy hasn't been tested against measurement."], "values": {"unscreened_plasma_energy_of_free_electrons_eV": 4.09, "least_unscreened_plasma_energy_over_polarisations_eV": 2.24, "polarisation_of_plasmon_and_onset": "along a", "lowest_plasmon_eV": 12.27, "interband_onset_eV": null, "reflectance_percent": {"450 nm": 52, "550 nm": 53, "633 nm": 62, "650 nm": 63}, "permittivity_at_633_nm": {"ε1": -6.1, "ε2": 15}, "interband_ε2": {"0.5 eV": 11, "0.75 eV": 13, "1 eV": 16, "1.25 eV": 22, "1.5 eV": 25, "2 eV": 14, "3 eV": 8.4, "5 eV": 5.6}, "plasmonic_quality_−ε1/ε2_at_633_nm": 0.4, "colour_CIELAB": {"L*": 79, "a*": 5, "b*": 3, "C*": 6}, "sunlight_absorbed_by_an_opaque_piece_percent": 40, "daylight_through_a_10_nm_film_percent": 35, "width_of_hyperbolic_range_eV": 0.64, "absorption_of_a_small_sphere_in_water_um2_per_um3": {"400 to 700 nm": 28, "700 to 1350 nm": 4.2}, "mean_interband_ε2_from_800_to_2500_nm": 18}, "structure": {"cell": {"a": 4.124, "b": 4.393, "c": 11.569}, "sites": [["Ca", "1a", 0, 0, 0], ["Ca", "1b", 0, 0.5, 0.3], ["Ca", "1c", 0.5, 0, 0.5052], ["Ca", "1d", 0.5, 0.5, 0.7915], ["Ga", "1a", 0, 0, 0.7149], ["Ga", "1b", 0, 0.5, 0.5824], ["Ga", "1c", 0.5, 0, 0.2164], ["Al", "1d", 0.5, 0.5, 0.088]], "relaxed_in": "r²SCAN", "starting_structure": "a calculated one from the Alexandria database"}, "ground_state": {"method": "r²SCAN", "program": "dft", "energy_above_hull_meV_per_atom": 18, "magnetic_order": "none"}, "notes_on_the_results": {"notes": ["The free electrons' plasma energy is 4.09 eV (6.1 along a, 2.8 along b and 2.2 along c). The plasmon is given for light polarised along a, where the crystal conducts best. That polarisation's ε₁ first rises through zero at 4.00 eV, but with an ε₂ of 3.6 that is too damped to count as a plasmon. With such a loss a zero counts only if its width is under a fifth of its energy, and this one's width is more than that energy. The lowest zero that is sharp, or has little loss, is the plasmon at 12.27 eV.", "Up to 8 eV, the mean ε₂ of the transitions between bands has local peaks of 26 at 1.5 eV and 5.7 at 4.9 eV. For light polarised along a, the ε₂ of the transitions between bands is already over 1 at 0.3 eV, the lowest energy that is looked at, so no onset is given. A clear window, in which it stays under 1 just above the plasmon, is looked for only where the plasmon lies under 5 eV.", "At 633 nm, depending on the polarisation, it reflects 63% along a, 64% along b and 58% along c, a contrast of 6 points.", "The absorption of a small sphere of it in water has no strong, clear peak between 0.5 and 5 eV, but rises to 72 μm² per μm³ by 5 eV. The sphere's plasmon needs ε₁ near −3.5 and a small ε₂.", "From 0.61 eV to 1.25 eV the crystal is hyperbolic: ε₁ is negative for one polarisation and positive for another, and in both larger in size than ε₂. The loss matters least at 0.91 eV, where ε is −46 + 21i along a, 33 + 15i along b and 17 + 9.6i along c. Its lower end is set by the positive ε₁, and just beyond it ε is 10 + 11i along b. Its upper end is set by the positive ε₁, and just beyond it ε is 22 + 22i along c."]}, "run_times": {"this_property": ["r²SCAN single point with independent-particle optics (8 atoms, 288 k-points, 144-point k-mesh for the optics, 121 bands, k·p interpolation between the k-points): 1.7 min on 4 vCPUs (AMD EPYC)."]}}